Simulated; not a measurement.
{"formula": "SrPd5Si3", "space_group": "Cmcm", "property": "band gap", "method": {"name": "HSE06, without phonons or spin–orbit coupling", "program": "dft", "known_error": "In our tests HSE06 closed several narrow gaps, of up to 0.3 eV, and an optical one of 0.75 eV. A zero can also be false where the real crystal has a lower symmetry."}, "values": {"band_gap_eV": 0.0}, "structure": {"cell": {"a": 3.935, "b": 12.506, "c": 12.678}, "sites": [["Sr", "4c", 0, 0.157, 0.25], ["Pd", "4a", 0, 0, 0], ["Pd", "8f", 0, 0.2041, 0.5716], ["Pd", "8f", 0, 0.4463, 0.1447], ["Si", "4c", 0, 0.8877, 0.25], ["Si", "8f", 0, 0.3855, 0.5356]], "relaxed_in": "r²SCAN", "starting_structure": "a calculated one from the Alexandria database"}, "ground_state": {"method": "r²SCAN", "program": "dft", "energy_above_hull_meV_per_atom": 14, "band_gap_eV": 0.0, "magnetic_order": "none"}, "run_times": {"this_property": ["HSE06 single point with band energies (18 atoms, 96 k-points, bands at 8 k-points): 58 s on 32 vCPUs (AMD EPYC)."]}}